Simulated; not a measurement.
{"formula": "La6P2TeS3", "space_group": "C2/m", "property": "electric field gradients and quadrupole couplings", "method": {"name": "r²SCAN+rVV10", "program": "dft", "known_error": "In our tests on 74 crystals, 83 quadrupole couplings of various elements lay typically 10% from the measured ones, and within 25% four times in five, though small ones can be far off."}, "notes": ["The gradients are for atoms at rest. Vzz is the tensor's principal value of largest size. A coupling is the size of eQVzz/h, for the isotope's tabulated quadrupole moment Q (Stone, IAEA, INDC(NDS)-0833, 2021). A site's number counts its element's sites in the structure's order.", "Spin–orbit coupling is left out, which can move the gradients at and beside Te. In our tests it moved some heavy elements' by next to nothing, and Bi's in Bi₂Se₃ by over half."], "caution": "Some of these results are doubtful; see the notes after them.", "structure": {"cell": {"a": 18.512, "b": 4.259, "c": 8.547, "beta": 102.62}, "sites": [["La", "4i", 0.1683, 0, 0.5803], ["La", "4i", 0.1751, 0, 0.0956], ["La", "4i", 0.4971, 0, 0.7263], ["P", "4i", 0.3327, 0, 0.666], ["Te", "2a", 0, 0, 0], ["S", "2c", 0, 0, 0.5], ["S", "4i", 0.3365, 0, 0.1658]], "relaxed_in": "r²SCAN+rVV10", "starting_structure": "a calculated one from the Alexandria database"}, "values": {"sites": {"La1": {"Vzz_1e21_V_per_m2": 0.95, "asymmetry": 0.62, "Vzz_axis": "at 69° to its shortest bond (to P)", "isotope": "139La", "quadrupole_coupling_size_MHz": 4.73, "highest_NQR_line_MHz": 0.972}, "La2": {"Vzz_1e21_V_per_m2": 1.37, "asymmetry": 0.33, "Vzz_axis": "along a", "isotope": "139La", "quadrupole_coupling_size_MHz": 6.8, "highest_NQR_line_MHz": 1.44}, "La3": {"Vzz_1e21_V_per_m2": -1.39, "asymmetry": 0.77, "Vzz_axis": "along its bonds to P and S", "isotope": "139La", "quadrupole_coupling_size_MHz": 6.93, "highest_NQR_line_MHz": 1.39}, "P": {"Vzz_1e21_V_per_m2": 0.34, "asymmetry": 0.71}, "Te": {"Vzz_1e21_V_per_m2": 1.27, "asymmetry": 0.59}, "S1": {"Vzz_1e21_V_per_m2": 1.34, "asymmetry": 0.06, "isotope": "33S", "quadrupole_coupling_size_MHz": 2.26, "highest_NQR_line_MHz": 1.13}, "S2": {"Vzz_1e21_V_per_m2": -1.06, "asymmetry": 0.35, "isotope": "33S", "quadrupole_coupling_size_MHz": 1.78, "highest_NQR_line_MHz": 0.91}}}, "ground_state": {"method": "r²SCAN+rVV10", "program": "dft", "energy_above_hull_meV_per_atom": 35, "magnetic_order": "none"}, "notes_on_the_results": {"notes": ["At P, Te, S1 and S2, a coarser mesh of k-points may change the gradient by up to a quarter, or by 0.04 × 10²¹ V/m² where it is small."]}, "run_times": {"this_property": ["r²SCAN+rVV10 single point with electric field gradients, 2 runs (12 atoms): 17 s (288 k-points) and 28 s (648 k-points) on 16 vCPUs (AMD EPYC)."]}}